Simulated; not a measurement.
{"pair": "He–Pb", "atomic_numbers": [2, 82], "series": ["Short-range repulsion between He and another atom", "Short-range repulsion between Pb and another atom"], "about": "The energy of two neutral atoms as they're pushed together, over that of the separate atoms in the same method. It sets how an ion scatters and slows in plasma etching, sputtering and implantation. Each value is that of the lowest electronic state found with the nuclei at rest. A real collision can be too fast to stay in that state, and can eject electrons, and in a solid the neighbours change the last few eV.", "method": "All-electron calculations in PySCF, spin-unrestricted, with scalar relativity (spin-free X2C), Gaussian nuclei, density fitting and no spin–orbit coupling. The basis is Dyall's uncontracted all-electron triple-zeta one, to which we added even-tempered diffuse functions, and d and f functions in its gaps. It has no counterpoise correction. Of the functionals, r²SCAN is the main one, and only ωB97M-V has a term for dispersion.", "search": "At each distance r²SCAN searched the spins and the numbers of filled σ, π, δ and φ orbitals, in the like double-zeta basis, with real orbitals and the symmetry C2v. It moved one electron at a time, tried the neighbouring distances' configurations and orbitals, and tried opposite spins on the two atoms. The other methods ranked up to twelve of its configurations within 2 eV of its lowest, in that basis. Its own lowest few and each of theirs were then run in the triple-zeta basis, where each method gives its lowest. They all start from r²SCAN's orbitals, so they can miss a state that it puts higher or lacks, as where Hartree–Fock would part the two spins further, or slide into another of the same symmetry. No solution's stability was tested, so one may be a saddle point, and too high. For each free atom, up to eight within 2 eV were run in every method. A d-block atom was also run from every high-spin filling of its s and d orbitals, and of their hybrids. Under about 100 eV, Hartree–Fock then made a like search of its own for the pair, and gives the lower of its two results. MP2 and CCSD(T) weren't run on that search's states.", "correlated_methods": "CCSD(T) is unrestricted MP2 in the triple-zeta basis, plus the difference between CCSD(T) and MP2 in the double-zeta one, without its highest empty orbitals. For the pair it's the lowest over the configurations that are lowest in r²SCAN, ωB97M-V or MP2. A run with an amplitude over 0.6 has broken down, and isn't counted, for the pair or for an atom. CCSD(T) also needs the same Hartree–Fock determinant in both bases. So under 100 eV it isn't given where a jump in the difference between their MP2 correlation energies suggests otherwise, as at about 0.2% of points. MP2 and CCSD(T) correlate the outer 22 of the 84 electrons, and are given only at distances where a gap still lies between those and the rest. In MP2 tests of four heavy pairs that freeze shallow shells, that raised the repulsion by up to 4% at 20 to 110 eV, and by up to 16% at a few eV.", "formulas": "ZBL, Kr–C and Molière aren't calculations of this pair. They're the general screened Coulomb formulas that simulators of sputtering and implantation use, with the last two on Firsov's screening length, as in SDTrimSP's manual (Mutzke et al., report IPP 2019-02).", "numerical_checks": "A sample of 89 pairs was searched again, about twice as widely. Atoms with open d shells are the hardest to search, and there is one such atom in 39 of those pairs, and two in 14. Of the sample's 1845 distances, the second search was over 0.05 eV lower at 5 (at worst by 0.08 eV, for Mg–La at 2.2 Å, or 4% of its energy of 2.11 eV), and the first at 4 (at worst by 0.12 eV, for Br–Zr at 2 Å, or 7.1% of its energy of -1.67 eV). At 24 test geometries of 12 pairs, a much finer grid, exact integrals on the same density, and dropping fewer nearly dependent functions each moved r²SCAN's repulsion by at most 0.004 eV, and at most 0.7%.", "lab_check": "This sort of pair hasn't been checked against measurements, which we have only for pairs of noble gases. Pairs of noble gases missed our check against 26 curves of 14 pairs, which were fitted to the scattering of fast beams between 1954 and 1974, and mostly come from one review (Leonas, Sov. Phys. Usp. 15, 266 (1973)). At the middles of those curves, from 0.4 to 78 eV, r²SCAN's closest approach is off by a mean 5.4% (the mark was 5%, the signed mean is +3.7% and the worst 13%), CCSD(T)'s by 5.4% and the ZBL formula's by 9.7%. In its changes between pairs, of a mean 0.61 Å, r²SCAN is off by 21% (the mark was a third), with the right sign in 219 of the 222 over 0.1 Å.", "doubts": ["All the methods lack spin–orbit coupling, which is strong in Pb. In rough tests of six pairs with W, Pt, Pb or Bi (smeared r²SCAN without spin, in the double-zeta basis), it raised the repulsion by 8 to 48% at 2 to 5 eV, and moved it by up to 5% near 35 eV, and by at most 0.6% over 200 eV. So the last few eV are probably too low, and the free atom's spin needn't be the real one's."], "free_atoms_in_r²SCAN": {"He": {"spin": 0, "highest_filled_level_eV": -16.54}, "Pb": {"spin": 2, "highest_filled_level_eV": -4.2}}, "energies_eV": [{"distance_Å": 0.1, "r²SCAN": 9942.2, "LDA": 9940.1, "PBE0": 9940.8, "ωB97M-V": 9941.2, "Hartree–Fock": 9940.9, "MP2": 9939.5, "CCSD(T)": 9939.8, "ZBL": 11039.8, "Kr–C": 10349.0, "Molière": 9901.3}, {"distance_Å": 0.125, "r²SCAN": 6764.0, "LDA": 6761.9, "PBE0": 6762.7, "ωB97M-V": 6763.0, "Hartree–Fock": 6762.7, "MP2": 6761.2, "CCSD(T)": 6761.5, "ZBL": 7609.2, "Kr–C": 7046.4, "Molière": 6753.9}, {"distance_Å": 0.15, "r²SCAN": 4807.1, "LDA": 4805.7, "PBE0": 4806.2, "ωB97M-V": 4806.4, "Hartree–Fock": 4805.7, "MP2": 4804.3, "CCSD(T)": 4804.5, "ZBL": 5507.2, "Kr–C": 5054.5, "Molière": 4856.8}, {"distance_Å": 0.2, "r²SCAN": 2677.4, "LDA": 2676.6, "PBE0": 2676.9, "ωB97M-V": 2677.0, "Hartree–Fock": 2676.3, "MP2": 2674.9, "CCSD(T)": 2675.1, "ZBL": 3170.7, "Kr–C": 2879.6, "Molière": 2798.5}, {"distance_Å": 0.25, "r²SCAN": 1660.1, "LDA": 1658.8, "PBE0": 1659.7, "ωB97M-V": 1659.9, "Hartree–Fock": 1659.8, "MP2": 1658.4, "CCSD(T)": 1658.5, "ZBL": 1982.2, "Kr–C": 1790.8, "Molière": 1779.2}, {"distance_Å": 0.3, "r²SCAN": 1104.7, "LDA": 1103.0, "PBE0": 1104.4, "ωB97M-V": 1104.7, "Hartree–Fock": 1105.2, "MP2": 1103.9, "CCSD(T)": 1104.0, "ZBL": 1309.8, "Kr–C": 1178.5, "Molière": 1208.2}, {"distance_Å": 0.35, "r²SCAN": 764.3, "LDA": 762.6, "PBE0": 764.1, "ωB97M-V": 764.3, "Hartree–Fock": 765.2, "MP2": 764.0, "CCSD(T)": 764.1, "ZBL": 901.5, "Kr–C": 807.3, "Molière": 858.8}, {"distance_Å": 0.4, "r²SCAN": 542.1, "LDA": 540.6, "PBE0": 542.0, "ωB97M-V": 542.2, "Hartree–Fock": 543.1, "MP2": 542.0, "CCSD(T)": 542.1, "ZBL": 640.6, "Kr–C": 570.2, "Molière": 630.6}, {"distance_Å": 0.45, "r²SCAN": 393.1, "LDA": 391.7, "PBE0": 393.0, "ωB97M-V": 393.1, "Hartree–Fock": 394.0, "MP2": 393.0, "CCSD(T)": 393.1, "ZBL": 467.1, "Kr–C": 412.6, "Molière": 474.1}, {"distance_Å": 0.5, "r²SCAN": 291.3, "LDA": 289.8, "PBE0": 291.1, "ωB97M-V": 291.2, "Hartree–Fock": 292.1, "MP2": 291.1, "CCSD(T)": 291.1, "ZBL": 347.9, "Kr–C": 304.7, "Molière": 362.8}, {"distance_Å": 0.6, "r²SCAN": 169.3, "LDA": 167.9, "PBE0": 169.2, "ωB97M-V": 169.4, "Hartree–Fock": 170.4, "MP2": 169.2, "CCSD(T)": 169.3, "ZBL": 203.0, "Kr–C": 174.4, "Molière": 220.4}, {"distance_Å": 0.7, "r²SCAN": 104.4, "LDA": 102.8, "PBE0": 104.3, "ωB97M-V": 104.5, "Hartree–Fock": 105.7, "MP2": 104.3, "CCSD(T)": 104.4, "ZBL": 124.8, "Kr–C": 105.1, "Molière": 138.6}, {"distance_Å": 0.8, "r²SCAN": 66.48, "LDA": 65.01, "PBE0": 66.4, "ωB97M-V": 66.62, "Hartree–Fock": 67.87, "MP2": 66.42, "CCSD(T)": 66.6, "ZBL": 79.67, "Kr–C": 65.82, "Molière": 89.1}, {"distance_Å": 0.9, "r²SCAN": 42.98, "LDA": 41.68, "PBE0": 42.91, "ωB97M-V": 43.09, "Hartree–Fock": 44.15, "MP2": 42.92, "CCSD(T)": 43.06, "ZBL": 52.4, "Kr–C": 42.46, "Molière": 58.26}, {"distance_Å": 1.0, "r²SCAN": 27.99, "LDA": 26.89, "PBE0": 27.94, "ωB97M-V": 28.08, "Hartree–Fock": 28.91, "MP2": 27.95, "CCSD(T)": 28.05, "ZBL": 35.29, "Kr–C": 28.03, "Molière": 38.59}, {"distance_Å": 1.1, "r²SCAN": 18.35, "LDA": 17.43, "PBE0": 18.32, "ωB97M-V": 18.44, "Hartree–Fock": 19.07, "MP2": 18.34, "CCSD(T)": 18.4, "ZBL": 24.24, "Kr–C": 18.83, "Molière": 25.82}, {"distance_Å": 1.2, "r²SCAN": 12.11, "LDA": 11.33, "PBE0": 12.1, "ωB97M-V": 12.2, "Hartree–Fock": 12.69, "MP2": 12.14, "CCSD(T)": 12.16, "ZBL": 16.94, "Kr–C": 12.83, "Molière": 17.42}, {"distance_Å": 1.3, "r²SCAN": 8.043, "LDA": 7.372, "PBE0": 8.047, "ωB97M-V": 8.135, "Hartree–Fock": 8.542, "MP2": 8.096, "CCSD(T)": 8.105, "ZBL": 12.02, "Kr–C": 8.832, "Molière": 11.83}, {"distance_Å": 1.4, "r²SCAN": 5.368, "LDA": 4.784, "PBE0": 5.381, "ωB97M-V": 5.457, "Hartree–Fock": 5.808, "MP2": 5.438, "CCSD(T)": 5.438, "ZBL": 8.645, "Kr–C": 6.134, "Molière": 8.089}, {"distance_Å": 1.5, "r²SCAN": 3.594, "LDA": 3.081, "PBE0": 3.611, "ωB97M-V": 3.676, "Hartree–Fock": 3.988, "MP2": 3.671, "CCSD(T)": 3.668, "ZBL": 6.298, "Kr–C": 4.291, "Molière": 5.557}, {"distance_Å": 1.6, "r²SCAN": 2.407, "LDA": 1.956, "PBE0": 2.426, "ωB97M-V": 2.48, "Hartree–Fock": 2.762, "MP2": 2.485, "CCSD(T)": 2.482, "ZBL": 4.642, "Kr–C": 3.019, "Molière": 3.834}, {"distance_Å": 1.8, "r²SCAN": 1.07, "LDA": 0.724, "PBE0": 1.087, "ωB97M-V": 1.12, "Hartree–Fock": 1.35, "MP2": 1.134, "CCSD(T)": 1.135, "ZBL": 2.604, "Kr–C": 1.515, "Molière": 1.847}, {"distance_Å": 2.0, "r²SCAN": 0.46, "LDA": 0.199, "PBE0": 0.473, "ωB97M-V": 0.489, "Hartree–Fock": 0.668, "MP2": 0.502, "CCSD(T)": 0.506, "ZBL": 1.516, "Kr–C": 0.771, "Molière": 0.9}, {"distance_Å": 2.2, "r²SCAN": 0.185, "LDA": -0.008, "PBE0": 0.192, "ωB97M-V": 0.197, "Hartree–Fock": 0.33, "MP2": 0.206, "CCSD(T)": 0.211, "ZBL": 0.912, "Kr–C": 0.397, "Molière": 0.443}, {"distance_Å": 2.4, "r²SCAN": 0.064, "LDA": -0.075, "PBE0": 0.067, "ωB97M-V": 0.066, "Hartree–Fock": 0.162, "MP2": 0.071, "CCSD(T)": 0.075, "ZBL": 0.563, "Kr–C": 0.206, "Molière": 0.22}, {"distance_Å": 2.6, "r²SCAN": 0.015, "LDA": -0.084, "PBE0": 0.014, "ωB97M-V": 0.012, "Hartree–Fock": 0.078, "MP2": 0.013, "CCSD(T)": 0.016, "ZBL": 0.355, "Kr–C": 0.108, "Molière": 0.11}], "closest_approach": {"about": "The turning point of a head-on collision with that energy in the centre-of-mass frame, by interpolating each method's energies.", "values": [{"energy_eV": 1, "distance_Å": {"r²SCAN": 1.817, "LDA": 1.738, "PBE0": 1.821, "ωB97M-V": 1.828, "Hartree–Fock": 1.885, "MP2": 1.832, "CCSD(T)": 1.832, "ZBL": 2.163, "Kr–C": 1.923, "Molière": 1.971}, "formulas'_errors_in_%_of_r²SCAN's_distance": {"ZBL": 19.1, "Kr–C": 5.8, "Molière": 8.5}, "of_the_methods_but_Hartree–Fock": {"spread_in_%_of_r²SCAN's_distance": 5.2, "against_ZBL": "all stop the atoms closer together"}}, {"energy_eV": 3, "distance_Å": {"r²SCAN": 1.545, "LDA": 1.506, "PBE0": 1.547, "ωB97M-V": 1.552, "Hartree–Fock": 1.577, "MP2": 1.552, "CCSD(T)": 1.552, "ZBL": 1.75, "Kr–C": 1.602, "Molière": 1.667}, "formulas'_errors_in_%_of_r²SCAN's_distance": {"ZBL": 13.2, "Kr–C": 3.7, "Molière": 7.9}, "of_the_methods_but_Hartree–Fock": {"spread_in_%_of_r²SCAN's_distance": 3.0, "against_ZBL": "all stop the atoms closer together"}}, {"energy_eV": 10, "distance_Å": {"r²SCAN": 1.247, "LDA": 1.229, "PBE0": 1.247, "ωB97M-V": 1.249, "Hartree–Fock": 1.26, "MP2": 1.248, "CCSD(T)": 1.248, "ZBL": 1.355, "Kr–C": 1.266, "Molière": 1.344}, "formulas'_errors_in_%_of_r²SCAN's_distance": {"ZBL": 8.7, "Kr–C": 1.6, "Molière": 7.8}, "of_the_methods_but_Hartree–Fock": {"spread_in_%_of_r²SCAN's_distance": 1.6, "against_ZBL": "all stop the atoms closer together"}}, {"energy_eV": 30, "distance_Å": {"r²SCAN": 0.984, "LDA": 0.975, "PBE0": 0.983, "ωB97M-V": 0.984, "Hartree–Fock": 0.991, "MP2": 0.983, "CCSD(T)": 0.984, "ZBL": 1.043, "Kr–C": 0.983, "Molière": 1.062}, "formulas'_errors_in_%_of_r²SCAN's_distance": {"ZBL": 6.0, "Kr–C": 0.0, "Molière": 8.0}, "of_the_methods_but_Hartree–Fock": {"spread_in_%_of_r²SCAN's_distance": 1.0, "against_ZBL": "all stop the atoms closer together"}}, {"energy_eV": 100, "distance_Å": {"r²SCAN": 0.709, "LDA": 0.706, "PBE0": 0.709, "ωB97M-V": 0.71, "Hartree–Fock": 0.712, "MP2": 0.709, "CCSD(T)": 0.709, "ZBL": 0.748, "Kr–C": 0.71, "Molière": 0.773}, "formulas'_errors_in_%_of_r²SCAN's_distance": {"ZBL": 5.5, "Kr–C": 0.1, "Molière": 9.1}, "of_the_methods_but_Hartree–Fock": {"spread_in_%_of_r²SCAN's_distance": 0.5, "against_ZBL": "all stop the atoms closer together"}}, {"energy_eV": 300, "distance_Å": {"r²SCAN": 0.4949, "LDA": 0.4941, "PBE0": 0.4948, "ωB97M-V": 0.4949, "Hartree–Fock": 0.4954, "MP2": 0.4948, "CCSD(T)": 0.4949, "ZBL": 0.526, "Kr–C": 0.503, "Molière": 0.537}, "formulas'_errors_in_%_of_r²SCAN's_distance": {"ZBL": 6.4, "Kr–C": 1.6, "Molière": 8.5}, "of_the_methods_but_Hartree–Fock": {"spread_in_%_of_r²SCAN's_distance": 0.2, "against_ZBL": "all stop the atoms closer together"}}, {"energy_eV": 1000, "distance_Å": {"r²SCAN": 0.3131, "LDA": 0.3129, "PBE0": 0.3131, "ωB97M-V": 0.3131, "Hartree–Fock": 0.3132, "MP2": 0.313, "CCSD(T)": 0.313, "ZBL": 0.3356, "Kr–C": 0.3211, "Molière": 0.327}, "formulas'_errors_in_%_of_r²SCAN's_distance": {"ZBL": 7.2, "Kr–C": 2.6, "Molière": 4.4}, "of_the_methods_but_Hartree–Fock": {"spread_in_%_of_r²SCAN's_distance": 0.1, "against_ZBL": "all stop the atoms closer together"}}, {"energy_eV": 3000, "distance_Å": {"r²SCAN": 0.1894, "LDA": 0.1894, "PBE0": 0.1894, "ωB97M-V": 0.1894, "Hartree–Fock": 0.1893, "MP2": 0.1893, "CCSD(T)": 0.1893, "ZBL": 0.2055, "Kr–C": 0.196, "Molière": 0.1931}, "formulas'_errors_in_%_of_r²SCAN's_distance": {"ZBL": 8.5, "Kr–C": 3.5, "Molière": 2.0}, "of_the_methods_but_Hartree–Fock": {"spread_in_%_of_r²SCAN's_distance": 0.0, "against_ZBL": "all stop the atoms closer together"}}]}, "momentum_transfer_cross_section": {"about": "The classical scattering integral of 1 − cos θ over the impact area, at that energy in the centre-of-mass frame, by our own quadrature. A calculated curve counts only where it's positive, so the pair's attraction is left out. The nuclear stopping is the energy that the moving atom loses to one at rest, integrated over the impact area, and so is that area times half its loss in a head-on collision. It's for the elements' mean masses, and leaves out electronic stopping.", "values": [{"energy_eV": 100, "area_Å²": {"r²SCAN": 1.98, "LDA": 1.95, "PBE0": 1.97, "ωB97M-V": 1.98, "Hartree–Fock": 2.0, "MP2": 1.97, "CCSD(T)": 1.98, "ZBL": 2.18, "Kr–C": 1.96, "Molière": 2.32}, "formulas'_errors_in_%_of_r²SCAN's_area": {"ZBL": 10.6, "Kr–C": -0.7, "Molière": 17.7}, "nuclear_stopping": {"He on Pb": {"energy_in_the_laboratory_eV": 102, "eV_Å²": {"r²SCAN": 7.49, "ZBL": 8.28}}, "Pb on He": {"energy_in_the_laboratory_eV": 5277, "eV_Å²": {"r²SCAN": 388.0, "ZBL": 429.0}}}}, {"energy_eV": 300, "area_Å²": {"r²SCAN": 1.01, "LDA": 1.0, "PBE0": 1.01, "ωB97M-V": 1.01, "Hartree–Fock": 1.01, "MP2": 1.01, "CCSD(T)": 1.01, "ZBL": 1.13, "Kr–C": 1.02, "Molière": 1.2}, "formulas'_errors_in_%_of_r²SCAN's_area": {"ZBL": 12.1, "Kr–C": 1.7, "Molière": 19.1}, "nuclear_stopping": {"He on Pb": {"energy_in_the_laboratory_eV": 306, "eV_Å²": {"r²SCAN": 11.5, "ZBL": 12.8}}, "Pb on He": {"energy_in_the_laboratory_eV": 15830, "eV_Å²": {"r²SCAN": 593.0, "ZBL": 664.0}}}}, {"energy_eV": 1000, "area_Å²": {"r²SCAN": 0.429, "LDA": 0.428, "PBE0": 0.429, "ωB97M-V": 0.429, "Hartree–Fock": 0.43, "MP2": 0.429, "CCSD(T)": 0.429, "ZBL": 0.487, "Kr–C": 0.446, "Molière": 0.486}, "formulas'_errors_in_%_of_r²SCAN's_area": {"ZBL": 13.6, "Kr–C": 4.0, "Molière": 13.2}, "nuclear_stopping": {"He on Pb": {"energy_in_the_laboratory_eV": 1019, "eV_Å²": {"r²SCAN": 16.3, "ZBL": 18.5}}, "Pb on He": {"energy_in_the_laboratory_eV": 52766, "eV_Å²": {"r²SCAN": 842.0, "ZBL": 956.0}}}}, {"energy_eV": 3000, "area_Å²": {"r²SCAN": 0.17, "LDA": 0.17, "PBE0": 0.17, "ωB97M-V": 0.17, "Hartree–Fock": 0.17, "MP2": 0.17, "CCSD(T)": 0.17, "ZBL": 0.198, "Kr–C": 0.181, "Molière": 0.182}, "formulas'_errors_in_%_of_r²SCAN's_area": {"ZBL": 16.7, "Kr–C": 6.6, "Molière": 7.1}, "nuclear_stopping": {"He on Pb": {"energy_in_the_laboratory_eV": 3058, "eV_Å²": {"r²SCAN": 19.3, "ZBL": 22.6}}, "Pb on He": {"energy_in_the_laboratory_eV": 158299, "eV_Å²": {"r²SCAN": 1000.0, "ZBL": 1170.0}}}}]}, "electronic_states": {"about": "In r²SCAN. The screening is the energy as a share of the bare nuclei's repulsion. The spin is the excess of electrons with one spin over those with the other, or 2S. Where S² is well over S(S + 1), the determinant mixes several spin states, and its spin needn't be the true ground state's. Other methods' spins are given where their lowest configuration's differs. A dipole is positive if the second atom's end is. The next configuration's energy is over the lowest's, and is given only where one that was run lies within 1 eV. It has to differ in its numbers of σ, π, δ or φ electrons, or of doubly filled orbitals.", "values": [{"distance_Å": 0.1, "screening": 0.421, "electrons": "30 σ, 34 π, 16 δ, 4 φ", "spin": 2, "S²": 2.01, "highest_filled_level_eV": -5.4, "dipole_D": -0.21, "next_configuration_eV": 0.43, "starts_tried": 9}, {"distance_Å": 0.125, "screening": 0.358, "electrons": "30 σ, 34 π, 16 δ, 4 φ", "spin": 2, "S²": 2.01, "highest_filled_level_eV": -5.47, "dipole_D": -0.2, "next_configuration_eV": 0.56, "starts_tried": 10}, {"distance_Å": 0.15, "screening": 0.305, "electrons": "30 σ, 34 π, 16 δ, 4 φ", "spin": 2, "S²": 2.01, "highest_filled_level_eV": -5.53, "dipole_D": -0.21, "next_configuration_eV": 0.69, "starts_tried": 10}, {"distance_Å": 0.2, "screening": 0.227, "electrons": "30 σ, 34 π, 16 δ, 4 φ", "spin": 2, "S²": 2.01, "highest_filled_level_eV": -5.58, "dipole_D": -0.29, "next_configuration_eV": 0.77, "starts_tried": 10}, {"distance_Å": 0.25, "screening": 0.176, "electrons": "30 σ, 34 π, 16 δ, 4 φ", "spin": 2, "S²": 2.01, "highest_filled_level_eV": -5.64, "dipole_D": -0.43, "next_configuration_eV": 0.88, "starts_tried": 10}, {"distance_Å": 0.3, "screening": 0.14, "electrons": "30 σ, 34 π, 16 δ, 4 φ", "spin": 2, "S²": 2.01, "highest_filled_level_eV": -5.79, "dipole_D": -0.56, "starts_tried": 10}, {"distance_Å": 0.35, "screening": 0.113, "electrons": "30 σ, 34 π, 16 δ, 4 φ", "spin": 2, "S²": 2.01, "highest_filled_level_eV": -5.96, "dipole_D": -0.61, "starts_tried": 10}, {"distance_Å": 0.4, "screening": 0.0918, "electrons": "30 σ, 34 π, 16 δ, 4 φ", "spin": 2, "S²": 2.01, "highest_filled_level_eV": -6.07, "dipole_D": -0.58, "starts_tried": 10}, {"distance_Å": 0.45, "screening": 0.0749, "electrons": "30 σ, 34 π, 16 δ, 4 φ", "spin": 2, "S²": 2.01, "highest_filled_level_eV": -6.07, "dipole_D": -0.57, "starts_tried": 10}, {"distance_Å": 0.5, "screening": 0.0617, "electrons": "30 σ, 34 π, 16 δ, 4 φ", "spin": 2, "S²": 2.01, "highest_filled_level_eV": -6.06, "dipole_D": -0.63, "starts_tried": 10}, {"distance_Å": 0.6, "screening": 0.043, "electrons": "30 σ, 34 π, 16 δ, 4 φ", "spin": 2, "S²": 2.01, "highest_filled_level_eV": -5.98, "dipole_D": -1.02, "starts_tried": 10}, {"distance_Å": 0.7, "screening": 0.0309, "electrons": "30 σ, 34 π, 16 δ, 4 φ", "spin": 2, "S²": 2.01, "highest_filled_level_eV": -5.78, "dipole_D": -1.69, "starts_tried": 10}, {"distance_Å": 0.8, "screening": 0.0225, "electrons": "30 σ, 34 π, 16 δ, 4 φ", "spin": 2, "S²": 2.01, "highest_filled_level_eV": -5.47, "dipole_D": -2.31, "starts_tried": 10}, {"distance_Å": 0.9, "screening": 0.0164, "electrons": "30 σ, 34 π, 16 δ, 4 φ", "spin": 2, "S²": 2.01, "highest_filled_level_eV": -5.17, "dipole_D": -2.55, "starts_tried": 10}, {"distance_Å": 1.0, "screening": 0.0119, "electrons": "30 σ, 34 π, 16 δ, 4 φ", "spin": 2, "S²": 2.01, "highest_filled_level_eV": -4.92, "dipole_D": -2.46, "starts_tried": 9}, {"distance_Å": 1.1, "screening": 0.00855, "electrons": "30 σ, 34 π, 16 δ, 4 φ", "spin": 2, "S²": 2.01, "highest_filled_level_eV": -4.73, "dipole_D": -2.24, "starts_tried": 9}, {"distance_Å": 1.2, "screening": 0.00615, "electrons": "30 σ, 34 π, 16 δ, 4 φ", "spin": 2, "S²": 2.01, "highest_filled_level_eV": -4.59, "dipole_D": -1.99, "starts_tried": 10}, {"distance_Å": 1.3, "screening": 0.00443, "electrons": "30 σ, 34 π, 16 δ, 4 φ", "spin": 2, "S²": 2.01, "highest_filled_level_eV": -4.47, "dipole_D": -1.74, "starts_tried": 10}, {"distance_Å": 1.4, "screening": 0.00318, "electrons": "30 σ, 34 π, 16 δ, 4 φ", "spin": 2, "S²": 2.01, "highest_filled_level_eV": -4.38, "dipole_D": -1.52, "starts_tried": 10}, {"distance_Å": 1.5, "screening": 0.00228, "electrons": "30 σ, 34 π, 16 δ, 4 φ", "spin": 2, "S²": 2.01, "highest_filled_level_eV": -4.32, "dipole_D": -1.31, "starts_tried": 10}, {"distance_Å": 1.6, "screening": 0.00163, "electrons": "30 σ, 34 π, 16 δ, 4 φ", "spin": 2, "S²": 2.01, "highest_filled_level_eV": -4.26, "dipole_D": -1.13, "starts_tried": 10}, {"distance_Å": 1.8, "screening": 0.000816, "electrons": "30 σ, 34 π, 16 δ, 4 φ", "spin": 2, "S²": 2.01, "highest_filled_level_eV": -4.2, "dipole_D": -0.82, "starts_tried": 10}, {"distance_Å": 2.0, "screening": 0.00039, "electrons": "30 σ, 34 π, 16 δ, 4 φ", "spin": 2, "S²": 2.01, "highest_filled_level_eV": -4.18, "dipole_D": -0.58, "starts_tried": 10}, {"distance_Å": 2.2, "screening": 0.000172, "electrons": "30 σ, 34 π, 16 δ, 4 φ", "spin": 2, "S²": 2.01, "highest_filled_level_eV": -4.17, "dipole_D": -0.4, "next_configuration_eV": 0.9, "starts_tried": 10}, {"distance_Å": 2.4, "screening": 6.51e-05, "electrons": "30 σ, 34 π, 16 δ, 4 φ", "spin": 2, "S²": 2.0, "highest_filled_level_eV": -4.18, "dipole_D": -0.27, "next_configuration_eV": 0.59, "starts_tried": 10}, {"distance_Å": 2.6, "screening": 1.62e-05, "electrons": "30 σ, 34 π, 16 δ, 4 φ", "spin": 2, "S²": 2.0, "highest_filled_level_eV": -4.19, "dipole_D": -0.18, "next_configuration_eV": 0.39, "starts_tried": 10}]}, "convergence_with_the_basis": [{"distance_Å": 0.2, "r²SCAN_eV": {"double_zeta": 2682.4, "triple_zeta": 2677.4, "quadruple_zeta": 2676.8}, "triple_over_quadruple_in_%": 0.0}, {"distance_Å": 0.5, "r²SCAN_eV": {"double_zeta": 294.0, "triple_zeta": 291.3, "quadruple_zeta": 290.3}, "triple_over_quadruple_in_%": 0.3}, {"distance_Å": 1.0, "r²SCAN_eV": {"double_zeta": 28.31, "triple_zeta": 27.99, "quadruple_zeta": 27.95}, "triple_over_quadruple_in_%": 0.1}, {"distance_Å": 1.5, "r²SCAN_eV": {"double_zeta": 3.647, "triple_zeta": 3.594, "quadruple_zeta": 3.589}, "triple_over_quadruple_in_%": 0.1}], "against_VASP": {"about": "How close VASP's PAW files can come. These are other runs than those above: r²SCAN without spin and with Fermi smearing of 0.3 eV, for the pair and its atoms, so that both codes treat spin and occupations alike. The values are free energies. VASP had its PBE-made files, a cubic box of 11 Å and the stated cutoff. Its error is against PySCF with all electrons, and includes those of its frozen cores, its overlapping spheres, its cutoff and its box, and that of PySCF's basis. The box's reached 3.5% in tests with Cs, at 3 eV. VASP's error is given as a percentage only where the all-electron repulsion is over 3 eV. A null is a run that didn't converge or finish, as VASP's may not where its spheres overlap far.", "values": [{"distance_Å": 0.6, "all_electrons_eV": 169.8, "VASP_eV": {"He and Pb at 400 eV": 67.95, "He and Pb_d at 400 eV": 156.0, "He_GW and Pb_sv_GW at 900 eV": 204.4}, "error_in_%": {"He and Pb at 400 eV": -60.0, "He and Pb_d at 400 eV": -8.1, "He_GW and Pb_sv_GW at 900 eV": 20.4}}, {"distance_Å": 0.7, "all_electrons_eV": 104.8, "VASP_eV": {"He and Pb at 400 eV": 48.63, "He and Pb_d at 400 eV": 94.96, "He_GW and Pb_sv_GW at 900 eV": 122.0}, "error_in_%": {"He and Pb at 400 eV": -53.6, "He and Pb_d at 400 eV": -9.4, "He_GW and Pb_sv_GW at 900 eV": 16.4}}, {"distance_Å": 0.8, "all_electrons_eV": 66.87, "VASP_eV": {"He and Pb at 400 eV": 35.45, "He and Pb_d at 400 eV": 57.35, "He_GW and Pb_sv_GW at 900 eV": 74.49}, "error_in_%": {"He and Pb at 400 eV": -47.0, "He and Pb_d at 400 eV": -14.2, "He_GW and Pb_sv_GW at 900 eV": 11.4}}, {"distance_Å": 0.9, "all_electrons_eV": 43.33, "VASP_eV": {"He and Pb at 400 eV": 26.01, "He and Pb_d at 400 eV": 35.43, "He_GW and Pb_sv_GW at 900 eV": 46.43}, "error_in_%": {"He and Pb at 400 eV": -40.0, "He and Pb_d at 400 eV": -18.2, "He_GW and Pb_sv_GW at 900 eV": 7.2}}, {"distance_Å": 1.0, "all_electrons_eV": 28.3, "VASP_eV": {"He and Pb at 400 eV": 19.03, "He and Pb_d at 400 eV": 23.06, "He_GW and Pb_sv_GW at 900 eV": 29.5}, "error_in_%": {"He and Pb at 400 eV": -32.8, "He and Pb_d at 400 eV": -18.5, "He_GW and Pb_sv_GW at 900 eV": 4.2}}, {"distance_Å": 1.1, "all_electrons_eV": 18.64, "VASP_eV": {"He and Pb at 400 eV": 13.86, "He and Pb_d at 400 eV": 15.88, "He_GW and Pb_sv_GW at 900 eV": 19.06}, "error_in_%": {"He and Pb at 400 eV": -25.7, "He and Pb_d at 400 eV": -14.8, "He_GW and Pb_sv_GW at 900 eV": 2.2}}, {"distance_Å": 1.2, "all_electrons_eV": 12.39, "VASP_eV": {"He and Pb at 400 eV": 10.09, "He and Pb_d at 400 eV": 11.29, "He_GW and Pb_sv_GW at 900 eV": 12.53}, "error_in_%": {"He and Pb at 400 eV": -18.5, "He and Pb_d at 400 eV": -8.9, "He_GW and Pb_sv_GW at 900 eV": 1.1}}, {"distance_Å": 1.3, "all_electrons_eV": 8.318, "VASP_eV": {"He and Pb at 400 eV": 7.394, "He and Pb_d at 400 eV": 8.04, "He_GW and Pb_sv_GW at 900 eV": 8.376}, "error_in_%": {"He and Pb at 400 eV": -11.1, "He and Pb_d at 400 eV": -3.3, "He_GW and Pb_sv_GW at 900 eV": 0.7}}, {"distance_Å": 1.4, "all_electrons_eV": 5.639, "VASP_eV": {"He and Pb at 400 eV": 5.439, "He and Pb_d at 400 eV": 5.643, "He_GW and Pb_sv_GW at 900 eV": 5.677}, "error_in_%": {"He and Pb at 400 eV": -3.5, "He and Pb_d at 400 eV": 0.1, "He_GW and Pb_sv_GW at 900 eV": 0.7}}, {"distance_Å": 1.5, "all_electrons_eV": 3.861, "VASP_eV": {"He and Pb at 400 eV": 3.971, "He and Pb_d at 400 eV": 3.91, "He_GW and Pb_sv_GW at 900 eV": 3.888}, "error_in_%": {"He and Pb at 400 eV": 2.8, "He and Pb_d at 400 eV": 1.3, "He_GW and Pb_sv_GW at 900 eV": 0.7}}, {"distance_Å": 1.6, "all_electrons_eV": 2.673, "VASP_eV": {"He and Pb at 400 eV": 2.84, "He and Pb_d at 400 eV": 2.709, "He_GW and Pb_sv_GW at 900 eV": 2.688}}, {"distance_Å": 1.8, "all_electrons_eV": 1.337, "VASP_eV": {"He and Pb at 400 eV": 1.377, "He and Pb_d at 400 eV": 1.35, "He_GW and Pb_sv_GW at 900 eV": 1.336}}]}, "run_times": ["a free atom's levels in PySCF, in r²SCAN and then Hartree–Fock, to choose its frozen core, 2 runs (1 atoms): 2 to 9 s each on 16 vCPUs (AMD EPYC).", "all-electron runs of a free atom in PySCF: a search of its configurations in r²SCAN, and then LDA, PBE0, ωB97M-V, Hartree–Fock, MP2 and CCSD(T), 2 runs (1 atoms): 6 to 93 s each on 16 vCPUs (AMD EPYC).", "all-electron runs of the pair at each distance in PySCF: a search of its configurations in r²SCAN, and then LDA, PBE0, ωB97M-V, Hartree–Fock, MP2 and CCSD(T) (2 atoms): 1,309 s on 32 vCPUs (AMD EPYC).", "a search of the pair's configurations, in all-electron Hartree–Fock in PySCF (2 atoms): 589 s on 16 vCPUs (AMD EPYC).", "all-electron r²SCAN single points without spin in PySCF, of the pair and its atoms (2 atoms): 88 s on 16 vCPUs (AMD EPYC)."]}